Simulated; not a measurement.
{"formula": "FrRbTl2Cl8", "space_group": "I-4", "property": "relaxed structure and formation energy", "method": {"name": "r²SCAN+rVV10", "program": "dft", "known_error": "On compounds with a large volume per atom in our tests, it missed measured formation enthalpies by 0.06 eV per atom and volumes by 1.7% on average."}, "notes": ["A learned potential took the relaxation's first steps, and DFT finished it. No distortion of lower symmetry was looked for, except any that an order of spins or orbitals brings, so the crystal may be unstable against one.", "The values with spin–orbit coupling rest on a further run, with no atom moved. All the others leave it out.", "The hull is built from a list of measured and predicted phases of these elements, in the same method. Most of those were relaxed by a learned potential and then loosely by DFT, which in a few left the potential's cell as it was.", "A label such as Tl1 counts that element's sites, in the structure's order.", "The formation energy is relative to bcc Fr (a calculated form, as the solid has never been made), bcc Rb, hcp Tl and Cl₂ molecules.", "Our list of phases has no other structure of this formula, so none was compared.", "Nearly all the compounds of Fr from which the hull is built are copies of like elements' compounds, so a missing competing phase is likelier than usual.", "Francium has no stable isotope, so this crystal is radioactive.", "The gap of a halide in r²SCAN+rVV10 is typically 25 to 35% too narrow, by our tests."], "structure": {"cell": {"a": 7.273, "c": 15.522}, "sites": [["Fr", "2a", 0, 0, 0], ["Rb", "2c", 0, 0.5, 0.25], ["Tl", "2b", 0, 0, 0.5], ["Tl", "2d", 0, 0.5, 0.75], ["Cl", "8g", 0.1529, 0.232, 0.41], ["Cl", "8g", 0.1767, 0.7241, 0.8344]], "relaxed_in": "r²SCAN+rVV10", "before_relaxation": {"source": "a guess, made by putting other elements into another crystal's structure, with its cell estimated from like compounds, by learned potentials and a fit to DFT's volumes", "space_group": "I-4", "cell": {"a": 7.25, "c": 16.398}, "sites": [["Fr", "2a", 0, 0, 0], ["Rb", "2c", 0, 0.5, 0.25], ["Tl", "2b", 0, 0, 0.5], ["Tl", "2d", 0, 0.5, 0.75], ["Cl", "8g", 0.1377, 0.2445, 0.4146], ["Cl", "8g", 0.1576, 0.7363, 0.8331]]}}, "values": {"formation_energy_eV_per_atom": -1.416, "energy_above_hull_meV_per_atom": 42, "band_gap_eV": 2.93, "gap_is_direct": true, "least_direct_gap_eV": 2.93, "density_g_per_cm3": 4.05, "volume_Å3_per_atom": 34.21, "magnetic_order": "none", "formation_energy_with_spin_orbit_eV_per_atom": -1.406, "band_gap_with_spin_orbit_eV": 2.89, "least_direct_gap_with_spin_orbit_eV": 2.89, "dimensions_of_bonding": 3, "is_polar": false, "nearest_neighbours_Å": {"Tl–Cl": 2.45, "Rb–Cl": 3.35, "Fr–Cl": 3.48}, "neighbours": {"Fr": "8 Cl (4 at 3.48 and 4 at 3.50 Å) [FrCl₈ triangular dodecahedron]", "Rb": "8 Cl (4 at 3.35 and 4 at 3.36 Å) [RbCl₈ triangular dodecahedron]", "Tl1": "4 Cl at 2.46 Å [TlCl₄ tetrahedron]", "Tl2": "4 Cl at 2.45 Å [TlCl₄ tetrahedron, angles 107 to 115°]", "Cl1": "1 Tl at 2.46 Å, 1 Rb at 3.35 Å and 1 Fr at 3.48 Å", "Cl2": "1 Tl at 2.45 Å, 1 Rb at 3.36 Å and 1 Fr at 3.50 Å"}, "lowest_mixture_of_other_formulas": [{"formula": "Fr3Tl2Cl9", "space_group": "R-3c", "share_of_atoms": 0.389, "formation_energy_eV_per_atom": -1.622, "structure_is_by_analogy": true}, {"formula": "Rb3Tl2Cl9", "space_group": "R-3c", "share_of_atoms": 0.389, "formation_energy_eV_per_atom": -1.59, "structure_is_by_analogy": true}, {"formula": "TlCl3", "space_group": "C2/m", "share_of_atoms": 0.222, "formation_energy_eV_per_atom": -0.939, "structure_is_from": "the Materials Project"}], "energy_above_that_mixture_meV_per_atom": 42}, "notes_on_the_results": {"notes": ["The relaxed crystal is itself among the listed phases, one built by analogy with a form of CsRbTl₂Cl₈.", "No moments survive from a start with parallel spins.", "The band gap is direct, at Γ."]}, "run_times": {"relaxation_and_ground_state": ["The learned potential PET-MAD, first guess at the structure, which DFT may not use (12 atoms): 13 s on 4 vCPUs (AMD EPYC).", "r²SCAN+rVV10 single point, 3 runs (12 atoms): from 96 s (16 k-points) to 2.8 min (32 k-points, spin-polarised) on 4 vCPUs (Intel Xeon), summing to 6.2 min.", "r²SCAN+rVV10 relaxation (12 atoms, 32 k-points, 8 steps): 3.1 min on 16 vCPUs (Intel Xeon).", "r²SCAN+rVV10 single point with band energies, 2 runs (12 atoms, 32 k-points): 68 s (bands at 3 k-points) and 1.7 min (bands at 24 k-points) on 4 vCPUs (Intel Xeon).", "r²SCAN+rVV10+SOC single point with band energies (12 atoms, 16 k-points, bands at 10 k-points): 93 s on 16 vCPUs (Intel Xeon).", "Together these used 1.9 vCPU-hours."]}}